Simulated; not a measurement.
{"material": "amorphous SiO₂/largely crystalline HfO₂ with an oxide layer of Tb, at 10.9×10¹⁴ cations/cm²", "family": "thinner and thicker dipole layers between amorphous silica and largely crystalline hafnia", "design": {"dopant": "Tb", "codopant": null, "share": 50, "cations": 12}, "added_cations_1e14_per_cm2": {"Tb": 10.88}, "method": "Learned potentials made this structure. NEP89 quenched the two films, and PET-MAD relaxed them, and then, with every mass set to 25 u, melted the middle of the stack at 5000 K, held it at 3200 K for 4.5 ps, cooled it to 1400 K in 9 ps and then to 100 K, and relaxed it. r²SCAN in our DFT code at 500 eV (PAW, Γ point, dipole correction) then relaxed it for up to 12 steps, towards 0.12 eV/Å. Atoms tagged 0 stayed where the potentials put them, and those tagged 2 moved as one body. The undoped stacks' and crystalline oxides' values were calculated beforehand in our DFT code, with the same PAW files. A threshold shift is the vacuum step of a blank, which is the same stack with a layer of HfO₂, less this stack's. The learned potential is poor for open 4f shells, so it melted Y in place of Tb, and only the DFT relaxation tells the two apart. There Tb is trivalent, with its 4f electrons held in the core, so their levels are left out of the gap. The blank's layer has as many cations as this one. What HSE06 adds to the blank is taken from a blank with eight. No cell was tested for whether bonds still join the silica to the hafnia.", "check_against_measurements": "At this dose the method failed its check. With La, Al and Y, mean shifts from the blank were 0.37 V off, where predicting no shift gives 0.29, though the three came out in the measured order. From the stack with no layer, which wasn't the check's zero, they were 0.20 V off. The measured values were interpolated or scaled from other doses, and the other elements and quantities are unchecked at this one. No measured shift was compared for Tb.", "limits": "There is no silicon channel, gate metal or fixed charge, and the layer was put at the interface by hand. The potentials have no explicit long-range electrostatics. PET-MAD's energies favour large dipoles more than r²SCAN's do, so it probably exaggerates differences between layers. The slab's free faces can set its gap. The melt's height is fixed by an assumed volume for each oxide, which the added thickness mostly repeats.", "note": "This is one small glass. Its step scatters from glass to glass by 0.6 to 1.2 V, depending on the layer, so only the mean of many is a prediction. A state's shares are as our DFT code divides it among the atoms, and another division would give other shares.", "caution": "Some of these results are doubtful; see the notes after them.", "zero_of_the_shifts": "The blank only adds HfO₂ to HfO₂, which should shift nothing, yet its vacuum step lies 0.41 ± 0.05 V from that of the stack with no layer, for an unknown cause. So the zero of these shifts is unsure by about that much, and those from the blank were mostly more negative than the measured ones.", "threshold_shift_of_all_cells_V": {"mean": -0.633, "standard_error": 0.089, "cells": 128, "mean_from_the_stack_with_no_layer": -0.223}, "r2SCAN": {"vacuum_step_hafnia_less_silica_eV": -1.596, "slab_gap_eV": 3.897, "highest_filled_state_shares": {"O": 0.95, "Si": 0.01, "Hf": 0.0, "Tb": 0.04}, "lowest_empty_state_shares": {"O": 0.39, "Si": 0.0, "Hf": 0.61, "Tb": 0.0}, "threshold_shift_V": -0.18, "largest_force_left_eV_per_angstrom": 0.257, "dopants": {"Tb": {"effective_coordination_number": 5.1, "oxygen_bond_angstrom": 2.264, "share_of_its_oxygens_on_Si": 0.45, "share_of_its_oxygens_on_Hf": 0.32}}, "Si_O_Si_bridges": 41, "oxygens_on_one_Si": 14, "O_O_bonds": 0}, "structure_from_the_learned_potentials": {"cell_angstrom": [10.5, 10.5, 30.0], "elements": "O Si O Si O O O O O O Si O Si O O O O Si O Si O O O Si O O Si O O O O Si Si Si O O Si O Si O O O O O O O Si Si Si O Si O Si Si O Si O O O O Si O Si Si O O O O O O Si O O Hf O O O O O O O Hf O O Hf O O Hf Hf Hf Hf O O O O O Hf O O O O O Hf O Hf Hf Hf O Hf O Hf Hf O O O Hf O Hf Hf O O O O Hf O O O O O O Hf O O Hf O O Hf O O Hf Hf O O O Tb O O O O O O Tb O O Tb Tb Tb Tb O O O O Tb O Tb Tb O O O Tb O Tb Tb O", "tags": "100011000101101101011011100110011111000111001110001001111000010000000100112112122211122211122211212112212121122112112112212212222112221121122211111111111111111111111111111111", "positions_angstrom": [[1.584, 3.246, 9.967], [8.499, 0.38, 6.229], [6.005, 5.307, 7.821], [9.253, 5.872, 6.764], [7.578, 2.052, 11.792], [6.787, 3.687, 9.878], [2.183, 1.842, 8.01], [8.112, 10.235, 7.672], [0.698, 2.908, 6.089], [6.172, 9.053, 9.192], [9.8, 2.844, 6.937], [9.508, 3.129, 14.959], [1.048, 1.935, 9.142], [5.594, 0.103, 7.203], [7.792, 4.154, 17.243], [9.214, 0.187, 10.821], [1.512, 9.627, 7.678], [6.617, 8.486, 10.638], [10.091, 1.973, 8.273], [9.314, 7.203, 9.613], [4.259, 3.95, 9.505], [7.318, 10.379, 5.217], [6.908, 0.988, 9.539], [6.94, 3.542, 11.498], [6.959, 9.886, 11.576], [7.854, 5.862, 5.932], [1.434, 7.113, 5.915], [9.543, 6.556, 12.743], [2.822, 8.357, 9.63], [1.994, 0.681, 5.649], [9.397, 4.352, 7.303], [9.399, 5.294, 11.813], [0.122, 9.87, 10.685], [2.978, 3.936, 10.575], [7.917, 7.596, 10.376], [5.464, 7.891, 11.573], [5.011, 2.874, 6.014], [5.503, 6.865, 5.714], [4.252, 7.87, 5.722], [10.301, 8.499, 9.835], [4.616, 1.216, 13.197], [1.058, 0.592, 10.084], [9.069, 6.907, 8.028], [4.816, 9.271, 5.006], [9.794, 5.804, 10.294], [2.815, 5.421, 11.16], [6.379, 3.358, 17.367], [2.5, 8.381, 8.07], [2.096, 2.129, 6.405], [8.59, 2.023, 6.207], [4.367, 2.831, 13.07], [5.71, 4.23, 5.433], [5.738, 3.947, 8.698], [0.134, 3.47, 13.797], [0.917, 2.035, 13.721], [7.722, 0.717, 10.916], [10.224, 3.963, 12.3], [1.685, 7.072, 7.534], [0.053, 6.23, 5.796], [9.991, 10.393, 5.923], [1.025, 9.971, 6.148], [5.632, 3.641, 12.442], [6.66, 10.376, 8.385], [6.28, 5.552, 6.22], [3.852, 8.416, 7.189], [5.303, 1.534, 5.132], [3.381, 3.003, 5.98], [5.571, 2.79, 7.559], [1.128, 8.597, 5.32], [0.798, 9.437, 12.098], [5.718, 0.02, 5.58], [2.946, 6.941, 5.229], [8.973, 0.262, 16.551], [8.164, 9.284, 19.776], [6.434, 9.295, 23.174], [6.46, 5.423, 19.329], [1.135, 7.864, 21.061], [6.431, 4.048, 23.176], [8.235, 2.655, 20.898], [8.184, 3.722, 24.986], [8.184, 8.973, 24.987], [4.682, 5.162, 23.469], [3.286, 8.123, 19.83], [1.234, 0.225, 21.338], [10.061, 1.62, 20.747], [9.932, 9.296, 23.171], [1.19, 1.28, 24.934], [8.182, 10.411, 23.461], [1.444, 3.659, 18.666], [3.012, 1.572, 20.804], [8.303, 4.156, 19.449], [9.936, 1.322, 22.98], [4.684, 1.28, 24.933], [2.93, 4.049, 23.176], [7.712, 8.69, 17.832], [9.92, 8.197, 19.286], [4.684, 10.41, 23.462], [4.756, 0.184, 21.258], [1.181, 3.72, 24.994], [1.533, 2.418, 17.054], [4.815, 9.402, 17.469], [6.433, 6.572, 22.984], [2.932, 7.826, 24.566], [8.231, 5.301, 21.278], [2.932, 2.573, 24.561], [4.681, 4.219, 19.532], [9.933, 2.576, 24.562], [2.886, 5.146, 19.412], [1.231, 9.345, 19.686], [1.178, 8.973, 24.988], [1.183, 5.16, 23.469], [9.961, 6.669, 20.758], [6.549, 0.238, 19.221], [2.935, 1.326, 22.974], [8.077, 0.146, 21.346], [2.714, 6.514, 20.897], [4.678, 3.72, 24.99], [6.581, 6.609, 20.93], [4.628, 9.551, 19.458], [9.936, 4.045, 23.175], [8.176, 1.283, 24.931], [1.06, 5.387, 21.347], [1.189, 6.532, 24.938], [1.182, 10.412, 23.461], [8.26, 7.821, 21.153], [2.937, 6.576, 22.982], [2.931, 9.3, 23.179], [9.932, 6.572, 22.984], [8.185, 6.532, 24.939], [9.646, 5.569, 19.057], [6.507, 1.534, 20.816], [6.431, 1.322, 22.975], [4.684, 8.97, 24.987], [6.434, 7.824, 24.566], [1.343, 2.68, 20.626], [4.787, 2.781, 21.002], [9.933, 7.828, 24.563], [4.679, 5.639, 21.264], [6.099, 8.234, 19.926], [6.431, 2.575, 24.559], [8.185, 5.162, 23.466], [4.683, 6.529, 24.943], [2.888, 0.185, 19.36], [3.358, 2.707, 18.88], [0.184, 7.85, 13.91], [4.062, 6.959, 16.292], [6.299, 9.061, 15.238], [4.988, 4.223, 17.352], [0.616, 9.635, 15.136], [0.884, 4.704, 14.533], [3.839, 3.438, 14.508], [6.904, 0.058, 16.839], [9.936, 0.115, 19.451], [7.862, 4.77, 11.893], [5.481, 9.651, 13.329], [2.782, 8.831, 15.994], [5.951, 7.559, 16.858], [2.316, 0.438, 13.177], [9.96, 2.966, 19.015], [6.474, 2.892, 18.987], [6.025, 2.051, 16.483], [3.24, 2.885, 11.862], [9.824, 5.0, 16.297], [1.311, 5.061, 17.208], [2.748, 5.391, 15.492], [0.178, 1.259, 15.767], [2.076, 7.193, 14.544], [9.568, 7.049, 15.741], [1.446, 8.982, 17.715], [3.252, 7.502, 11.474], [3.48, 9.087, 13.09], [3.651, 2.123, 16.469], [9.845, 8.747, 17.018], [2.967, 0.472, 15.348]]}, "structure_after_r2SCAN": {"cell_angstrom": [10.5, 10.5, 30.0], "elements": "O Si O Si O O O O O O Si O Si O O O O Si O Si O O O Si O O Si O O O O Si Si Si O O Si O Si O O O O O O O Si Si Si O Si O Si Si O Si O O O O Si O Si Si O O O O O O Si O O Hf O O O O O O O Hf O O Hf O O Hf Hf Hf Hf O O O O O Hf O O O O O Hf O Hf Hf Hf O Hf O Hf Hf O O O Hf O Hf Hf O O O O Hf O O O O O O Hf O O Hf O O Hf O O Hf Hf O O O Tb O O O O O O Tb O O Tb Tb Tb Tb O O O O Tb O Tb Tb O O O Tb O Tb Tb O", "tags": "100011000101101101011011100110011111000111001110001001111000010000000100112112122211122211122211212112212121122112112112212212222112221121122211111111111111111111111111111111", "positions_angstrom": [[1.601, 3.329, 9.922], [8.499, 0.38, 6.229], [6.005, 5.307, 7.821], [9.253, 5.872, 6.764], [7.592, 2.071, 11.775], [6.831, 3.638, 9.806], [2.183, 1.842, 8.01], [8.112, 10.235, 7.672], [0.698, 2.908, 6.089], [6.156, 9.062, 9.183], [9.8, 2.844, 6.937], [9.624, 3.27, 14.718], [1.057, 2.01, 9.126], [5.594, 0.103, 7.203], [7.851, 4.608, 16.868], [9.315, 0.323, 10.797], [1.512, 9.627, 7.678], [6.632, 8.503, 10.617], [10.091, 1.973, 8.273], [9.319, 7.287, 9.567], [4.275, 3.969, 9.484], [7.318, 10.379, 5.217], [6.93, 1.0, 9.518], [6.99, 3.562, 11.418], [7.093, 9.89, 11.506], [7.854, 5.862, 5.932], [1.434, 7.113, 5.915], [9.363, 6.61, 12.706], [2.787, 8.357, 9.638], [1.994, 0.681, 5.649], [9.397, 4.352, 7.303], [9.394, 5.393, 11.712], [0.173, 9.942, 10.575], [3.002, 3.989, 10.539], [7.909, 7.591, 10.336], [5.46, 7.984, 11.574], [5.011, 2.874, 6.014], [5.503, 6.865, 5.714], [4.252, 7.87, 5.722], [10.233, 8.634, 9.704], [4.785, 1.347, 13.128], [1.148, 0.689, 10.091], [9.069, 6.907, 8.028], [4.816, 9.271, 5.006], [9.904, 5.95, 10.259], [2.879, 5.447, 11.164], [6.424, 3.84, 16.991], [2.5, 8.381, 8.07], [2.096, 2.129, 6.405], [8.59, 2.023, 6.207], [4.462, 2.933, 12.99], [5.71, 4.23, 5.433], [5.738, 3.947, 8.698], [0.232, 3.59, 13.554], [0.932, 2.132, 13.393], [7.79, 0.758, 10.866], [10.279, 4.086, 12.083], [1.685, 7.072, 7.534], [0.053, 6.23, 5.796], [9.991, 10.393, 5.923], [1.025, 9.971, 6.148], [5.673, 3.771, 12.322], [6.66, 10.376, 8.385], [6.28, 5.552, 6.22], [3.852, 8.416, 7.189], [5.303, 1.534, 5.132], [3.381, 3.003, 5.98], [5.571, 2.79, 7.559], [1.128, 8.597, 5.32], [0.941, 9.431, 11.898], [5.718, 0.02, 5.58], [2.946, 6.941, 5.229], [9.137, 0.515, 16.165], [8.318, 9.929, 19.344], [6.52, 9.912, 22.735], [6.527, 6.063, 18.833], [1.217, 8.462, 20.658], [6.517, 4.665, 22.736], [8.323, 3.265, 20.464], [8.27, 4.339, 24.547], [8.27, 9.59, 24.548], [4.768, 5.779, 23.03], [3.302, 8.779, 19.398], [1.347, 0.827, 20.9], [10.148, 2.244, 20.337], [10.018, 9.913, 22.732], [1.276, 1.897, 24.495], [8.268, 11.028, 23.022], [1.581, 4.215, 18.295], [3.112, 2.177, 20.396], [8.379, 4.759, 19.018], [10.022, 1.938, 22.541], [4.77, 1.897, 24.494], [3.016, 4.666, 22.737], [7.802, 9.142, 17.528], [10.051, 8.82, 18.924], [4.77, 11.027, 23.023], [4.831, 0.784, 20.822], [1.267, 4.337, 24.555], [1.649, 2.893, 16.76], [4.818, 10.042, 17.033], [6.519, 7.189, 22.545], [3.018, 8.443, 24.127], [8.289, 5.912, 20.843], [3.018, 3.19, 24.122], [4.776, 4.809, 19.149], [10.019, 3.192, 24.123], [2.996, 5.75, 19.002], [1.344, 9.944, 19.258], [1.264, 9.59, 24.549], [1.269, 5.777, 23.03], [10.034, 7.279, 20.341], [6.645, 0.791, 18.8], [3.021, 1.943, 22.535], [8.162, 0.77, 20.928], [2.791, 7.132, 20.461], [4.764, 4.337, 24.551], [6.652, 7.218, 20.479], [4.69, 10.18, 19.02], [10.022, 4.662, 22.736], [8.262, 1.9, 24.492], [1.14, 5.995, 20.898], [1.275, 7.149, 24.499], [1.268, 11.029, 23.022], [8.292, 8.45, 20.686], [3.023, 7.193, 22.542], [3.017, 9.917, 22.74], [10.018, 7.189, 22.545], [8.271, 7.149, 24.5], [9.666, 6.218, 18.632], [6.594, 2.13, 20.388], [6.517, 1.939, 22.536], [4.77, 9.586, 24.548], [6.52, 8.441, 24.127], [1.43, 3.283, 20.258], [4.88, 3.395, 20.65], [10.019, 8.445, 24.124], [4.776, 6.246, 20.834], [6.021, 8.703, 19.358], [6.517, 3.192, 24.12], [8.271, 5.779, 23.027], [4.769, 7.146, 24.504], [2.983, 0.844, 18.87], [3.472, 3.292, 18.556], [0.308, 7.881, 13.578], [4.081, 7.366, 15.996], [6.452, 9.249, 15.08], [5.061, 4.737, 16.957], [0.669, 9.682, 14.773], [1.041, 4.804, 14.262], [3.931, 3.579, 14.38], [7.049, 0.453, 16.402], [10.014, 0.754, 19.049], [7.888, 4.812, 11.741], [5.591, 9.764, 13.217], [2.827, 9.161, 15.509], [5.929, 7.932, 16.85], [2.405, 0.698, 12.728], [10.064, 3.62, 18.596], [6.511, 3.468, 18.64], [6.12, 2.484, 16.185], [3.3, 2.877, 11.787], [9.944, 5.177, 15.95], [1.438, 5.567, 16.851], [2.945, 5.596, 15.179], [0.464, 1.412, 15.51], [2.318, 7.202, 13.834], [9.754, 7.221, 15.428], [1.497, 9.631, 17.285], [3.198, 7.564, 11.606], [3.535, 9.362, 13.138], [3.731, 2.233, 16.351], [9.92, 8.975, 16.635], [2.752, 0.861, 15.041]]}, "notes_on_the_results": {"known_limit": "Where our DFT code holds a lanthanide's 4f shell in the core, it uses pslibrary's PAW files with an added f projector. That projector was set by agreement with VASP, so a repeat in VASP isn't wholly independent. "}, "run_times": ["melt and quench of 2 cells with the learned potential PET-MAD, 64 runs (174 atoms): 2,714 to 5,619 s each on 4 vCPUs (AMD EPYC, Intel Xeon).", "r²SCAN relaxation in our DFT code, 128 runs (174 atoms): 144 to 793 s each on 16 vCPUs (AMD EPYC, Intel Xeon).", "HSE06 single point in our DFT code, 4 runs (174 atoms): 538 to 1,112 s each on 16 vCPUs (AMD EPYC, Intel Xeon)."]}